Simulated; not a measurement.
{"formula": "Mg2Si", "space_group": "Fm-3m", "property": "the electronic and static permittivities, Born charges and optical vibrations at Γ", "method": {"name": "the dielectric response, starting from the crystal as relaxed in B3LYP", "program": "our DFT code", "run_in": "B3LYP", "by_quantity": ["birefringence: B3LYP, of the electrons alone, at long wavelengths; in size", "refractive index: B3LYP, of the electrons alone, at long wavelengths"], "in_general": "Perturbation theory gives the electronic permittivity and, except in most magnets, the Born charges. Where it can't take the ground state's functional, another stands in. Harmonic vibrations give the ions' part. Against measurements, r²SCAN's electronic permittivity was typically 5% off (HSE06's 2%), at worst 31% high or 66% low, and the top frequency 3%. Across 120 crystals, r²SCAN's static permittivity was typically 4% off below 20, and 21% above. Our DFT code gives the electrons' response and force constants. A repeat uses VASP. Our own scripts take slopes where runs give only forces or Berry phases, impose symmetry and sum rules, find the modes, and apply Gonze and Lee's formulas."}, "caution": "Some of these results are doubtful; see the notes after them.", "values": {"electronic_permittivity": 12.56, "static_permittivity": 21.8, "refractive_index": 3.544, "birefringence": 0, "lowest_optical_vibration_at_Γ_in_cm⁻¹": 254, "highest_vibration_at_Γ_without_the_longitudinal_shift_in_cm⁻¹": 264, "highest_vibration_at_Γ_with_the_longitudinal_shift_in_cm⁻¹": 348}, "structure": {"cell": {"a": 6.363}, "sites": [["Mg", "8c", 0.25, 0.25, 0.25], ["Si", "4a", 0, 0, 0]], "relaxed_in": "B3LYP", "starting_structure": "a measured one from the Crystallography Open Database"}, "notes_on_the_results": {"notes": ["Our DFT code calculated the response to a field and the vibrations at Γ by perturbation theory in B3LYP, for the relaxed crystal. The field's k-mesh was a little too coarse. So the response is corrected by two thirds of the change that r²SCAN shows from that mesh to a converged one, since HSE06's electronic permittivity changed by about that share in our tests. Uncorrected, its mean is 12.15.", "Electronic permittivity ε∞, with the ions held: 12.56. Well below the gap and above the vibrations, the mean gives a refractive index of 3.544.", "Born charges in e, as means over directions: Mg +1.94, Si −3.87.", "Static permittivity, with the ions free and the cell held: 21.8. The ions' part comes from the vibration at 264 cm⁻¹, whose kinetic energy is 63% Si and 37% Mg.", "Optical vibrations at Γ, without the longitudinal shift, in cm⁻¹: 254 (×3), 264* (×3). Those marked * are infrared-active. The lowest one's kinetic energy is 100% Mg, and the highest one's 63% Si and 37% Mg. With the field that a long polar wave brings, the highest frequency in any direction is 348 cm⁻¹."], "on_the_method": {"caveats": ["Our DFT code calculated the response to a field and the vibrations at Γ by perturbation theory in B3LYP, for the relaxed crystal. The field's k-mesh was a little too coarse. So the response is corrected by two thirds of the change that r²SCAN shows from that mesh to a converged one, since HSE06's electronic permittivity changed by about that share in our tests."]}}, "run_times": {"this_calculation": ["Our DFT code, B3LYP DFPT Γ-point phonons with their ground state (3 atoms, 6×6×6 k-mesh): 26 s on 16 vCPUs (Intel Xeon).", "Our DFT code, B3LYP single point (3 atoms, 4×4×4 k-mesh): 3 s on 16 vCPUs (Intel Xeon).", "Our DFT code, B3LYP DFPT permittivity and Born charges with their ground state, 2 runs (3 atoms): 6 s (4×4×4 k-mesh) and 18 s (7×7×7 k-mesh) on 16 vCPUs (Intel Xeon).", "Our DFT code, r²SCAN DFPT permittivity and Born charges with their ground state, 2 runs (3 atoms): 36 s (7×7×7 k-mesh) and 1.9 min (6×6×6 k-mesh, 8×8×8 k-mesh for the field's response in a reduced basis) on 4 vCPUs (Intel Xeon).", "Together these used 24 vCPU-minutes."]}}